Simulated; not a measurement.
{"formula": "RbCuCoSe3", "space_group": "P2_1/m", "property": "electric field gradients and quadrupole couplings", "method": {"name": "r²SCAN", "program": "dft", "known_error": "In our tests on 74 crystals, 83 quadrupole couplings of various elements lay typically 10% from the measured ones, and within 25% four times in five, though small ones can be far off."}, "notes": ["The gradients are for atoms at rest. Vzz is the tensor's principal value of largest size. A coupling is the size of eQVzz/h, for the isotope's tabulated quadrupole moment Q (Stone, IAEA, INDC(NDS)-0833, 2021). A site's number counts its element's sites in the structure's order."], "caution": "Some of these results are doubtful; see the notes after them.", "values": {"sites": {"Rb": {"Vzz_1e21_V_per_m2": -4.53, "asymmetry": 0.97, "isotope": "87Rb", "quadrupole_coupling_size_MHz": 14.6, "highest_NQR_line_MHz": 8.38}, "Cu": {"Vzz_1e21_V_per_m2": 3.53, "asymmetry": 0.78, "Vzz_axis": "at 88° to its shortest bond (to Se)", "isotope": "63Cu", "quadrupole_coupling_size_MHz": 18.8, "highest_NQR_line_MHz": 10.3}, "Co": {"Vzz_1e21_V_per_m2": 1.31, "asymmetry": 0.05, "isotope": "59Co", "quadrupole_coupling_size_MHz": 13.3, "highest_NQR_line_MHz": 2.85}, "Se1": {"Vzz_1e21_V_per_m2": -12.6, "asymmetry": 0.51}, "Se2": {"Vzz_1e21_V_per_m2": -12.7, "asymmetry": 0.6}, "Se3": {"Vzz_1e21_V_per_m2": -8.3, "asymmetry": 0.55}}}, "structure": {"cell": {"a": 8.521, "b": 3.667, "c": 9.736, "beta": 116.13}, "sites": [["Rb", "2e", 0.0274, 0.25, 0.2639], ["Cu", "2e", 0.528, 0.25, 0.5993], ["Co", "2e", 0.4747, 0.25, 0.1465], ["Se", "2e", 0.3543, 0.25, 0.8756], ["Se", "2e", 0.6668, 0.25, 0.426], ["Se", "2e", 0.72, 0.25, 0.8635]], "relaxed_in": "r²SCAN", "starting_structure": "a calculated one from the Open Quantum Materials Database"}, "ground_state": {"method": "r²SCAN", "program": "dft", "energy_above_hull_meV_per_atom": 54, "magnetic_order": "none"}, "notes_on_the_results": {"notes": ["By Löwdin's projections, Cu's d orbitals hold 9.71 electrons, and dxy + dx²−y² − (dxz + dyz)/2 − dz² is +0.07, with z along the axis of Vzz. These counts move charge from anions to cations, so they compare only between sites with like neighbours, and to about 0.03 electron. A positive imbalance makes Vzz more positive, but uneven p orbitals, which aren't counted, often outweigh it.", "At Rb, Co, Se1, Se2 and Se3, a coarser mesh of k-points may change the gradient by up to a quarter, or by 0.04 × 10²¹ V/m² where it is small.", "Where the asymmetry is near 1, Vzz's sign and axis say little."]}, "run_times": {"this_property": ["r²SCAN single point with electric field gradients, 2 runs (12 atoms): 17 s (320 k-points) and 41 s (720 k-points) on 16 vCPUs (Intel Xeon).", "r²SCAN single point (12 atoms, 320 k-points): 39 s on 16 vCPUs (Intel Xeon).", "Together these used 26 vCPU-minutes."]}}